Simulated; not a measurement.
{"material": "amorphous Zr₅₃Ni₃₀Hf₁₇", "family": "amorphous metals", "design": {"base": "Zr", "second": "Ni", "second_percent": 30, "third": "Hf", "third_percent": 17, "fourth": null, "fourth_percent": 0}, "nominal_atomic_percent": {"Hf": 17.0, "Ni": 30.0, "Zr": 53.0}, "method": "One cell of this glass, which learned potentials quenched from the melt and DFT then relaxed. One cell's values scatter about the glass's. So fast a quench leaves more disorder than a real glass has, and the composition may really crystallise or unmix. VASP then calculated the cells in r²SCAN at one k-point, without spin. A cell counts as relaxed if no force is over 0.15 eV/Å. For the moduli, our DFT code relaxed the atoms of this cell further, to a tolerance of 0.01 eV/Å, in r²SCAN at one k-point, at VASP's volume and with spin treated as in VASP. Atoms moved by up to 0.86 Å, so the moduli are of a slightly different structure from the other values'. Our DFT code then relaxed the atoms again under each of six strains, at ±1%. A cell gives no moduli if an atom then moves by over 0.15 Å. One k-point is coarse for a metal, so a finer mesh could move the moduli either way. The moduli are Voigt's averages, an upper bound. Neighbours are counted within the mean of their solid-angle shells, and their means are over the atoms. The mean bond length averages each kind of bond's median. The formation energy is from the elements' crystals and molecules, whose runs had their own cutoff and k-meshes, with no correction.", "check_against_measurements": {"summary": "Against measurements on amorphous metals, this method's mean error, and its root-mean-square error in a change, were: density 3% high and 9% (31 cases); Young's modulus 9% low and 17% (58 cases, and 2 with no value). Over amorphous materials of all sorts, they were 1% high and 2% for 50 bond lengths, and 1% high and 13% for 53 coordination numbers. No formation energy or thermal conductivity was compared. Magnetisations were compared almost only for alloys rich in Fe, Co and Ni. The spins start parallel, so a dilute alloy can keep a moment here and really be no ferromagnet, as Co₄₅Y₅₅ did, with 0.12 T. Moduli for which DFT relaxed the atoms under strain, as here, weren't compared with measurements. In those that were, a learned potential proposed how the atoms shift, which relaxes them less fully, and so gives stiffer values. So this record's method is probably further below measured moduli, on average, than that comparison shows.", "properties": {"density": {"bar": "missed, with an error in a change of 9%, against a bar of 5.5% and 80% for predicting no change", "least_change_taken_as_resolved": "10%"}, "Young's modulus": {"bar": "unchecked", "least_change_taken_as_resolved": "22%"}}}, "atoms_in_the_cell": {"Hf": 17, "Ni": 30, "Zr": 53}, "density_g_per_cm3": 8.344, "youngs_modulus_gpa": 62.182, "mean_coordination": 12.16, "mean_bond_length_angstrom": 3.001, "formation_energy_ev_per_atom": -0.151, "bulk_modulus_gpa": 113.13, "shear_modulus_gpa": 22.075, "failures": [], "structure_from_the_learned_potential": {"cubic_cell_side_angstrom": 12.419, "positions_angstrom": {"Hf": [[12.2, 3.052, 10.322], [4.251, 11.855, 9.492], [9.041, 11.719, 8.107], [7.14, 11.503, 10.534], [10.077, 2.177, 1.08], [2.067, 0.21, 7.526], [9.77, 7.308, 1.213], [12.153, 7.637, 6.859], [4.588, 4.629, 11.527], [8.79, 9.597, 3.06], [6.028, 10.861, 2.576], [6.017, 2.019, 9.871], [1.264, 3.32, 7.574], [11.529, 7.999, 3.847], [2.833, 10.417, 12.086], [4.781, 4.729, 2.357], [4.748, 8.979, 10.265]], "Ni": [[8.317, 1.606, 8.995], [9.37, 0.867, 5.681], [9.348, 6.971, 10.992], [9.778, 4.737, 0.638], [4.312, 1.553, 7.933], [7.913, 1.383, 11.529], [12.385, 1.334, 2.591], [11.098, 5.576, 2.855], [3.623, 11.313, 1.96], [3.313, 10.241, 4.077], [12.085, 3.773, 1.708], [6.451, 12.408, 8.053], [12.296, 7.62, 1.386], [4.046, 2.711, 0.81], [5.213, 7.193, 12.238], [10.764, 9.678, 1.459], [8.561, 3.343, 5.347], [6.262, 3.147, 3.985], [2.139, 10.404, 9.601], [4.461, 6.725, 3.998], [5.321, 10.443, 0.009], [1.799, 5.971, 7.273], [11.619, 7.755, 9.855], [4.032, 6.591, 9.963], [0.05, 1.871, 0.096], [0.883, 2.37, 5.319], [12.319, 1.078, 8.643], [6.834, 4.316, 10.407], [7.714, 9.086, 9.944], [9.113, 7.008, 3.814]], "Zr": [[1.659, 6.146, 2.504], [10.242, 0.577, 10.622], [9.873, 5.635, 5.842], [12.024, 10.417, 8.555], [9.521, 8.03, 8.477], [7.347, 5.724, 0.148], [2.459, 7.179, 12.211], [4.146, 8.437, 1.919], [1.757, 7.99, 9.181], [5.362, 9.02, 4.959], [4.726, 11.968, 5.88], [0.93, 12.375, 10.637], [1.833, 3.934, 0.248], [3.201, 5.008, 5.295], [6.912, 2.005, 6.6], [4.776, 1.326, 3.014], [1.183, 9.781, 2.243], [8.062, 1.316, 3.444], [6.807, 7.287, 2.799], [9.863, 9.852, 11.112], [2.251, 7.882, 4.873], [3.713, 2.31, 5.635], [7.884, 7.949, 5.929], [0.138, 9.169, 11.69], [8.452, 11.914, 0.916], [2.152, 0.76, 1.046], [7.976, 4.725, 8.0], [1.973, 0.081, 4.152], [4.505, 7.125, 7.31], [7.277, 8.899, 0.146], [10.229, 9.948, 5.996], [6.386, 9.787, 7.827], [1.9, 3.077, 3.106], [7.625, 11.288, 5.293], [8.505, 4.563, 2.933], [11.629, 11.864, 0.718], [6.913, 2.822, 0.845], [5.102, 0.497, 0.019], [3.232, 9.776, 7.218], [10.271, 2.709, 7.571], [11.286, 5.409, 8.703], [0.202, 5.177, 5.068], [4.587, 4.251, 8.213], [0.622, 10.214, 5.457], [6.403, 5.235, 5.42], [2.905, 2.203, 10.276], [11.781, 0.408, 6.257], [10.871, 11.842, 3.563], [1.863, 5.145, 9.863], [11.866, 5.814, 11.942], [10.895, 2.809, 4.131], [6.701, 6.777, 9.686], [9.232, 3.681, 10.712]]}}, "structure_relaxed_by_dft": {"cubic_cell_side_angstrom": 12.421, "positions_angstrom": {"Hf": [[12.167, 3.08, 10.324], [4.216, 11.886, 9.498], [9.027, 11.609, 8.222], [7.066, 11.469, 10.514], [10.12, 2.271, 1.041], [2.038, 0.306, 7.58], [9.878, 7.331, 1.224], [12.206, 7.511, 6.86], [4.63, 4.714, 11.553], [8.752, 9.649, 2.967], [6.068, 10.863, 2.499], [6.035, 2.035, 9.819], [1.16, 3.397, 7.517], [11.445, 8.037, 3.901], [2.815, 10.464, 12.15], [4.782, 4.623, 2.409], [4.76, 8.985, 10.328]], "Ni": [[8.295, 1.546, 8.927], [9.345, 0.84, 5.73], [9.409, 7.01, 11.045], [9.722, 4.772, 0.545], [4.328, 1.577, 7.894], [7.911, 1.412, 11.461], [12.363, 1.284, 2.574], [11.07, 5.61, 2.817], [3.645, 11.336, 2.032], [3.279, 10.302, 4.08], [12.153, 3.787, 1.797], [6.416, 12.394, 8.018], [12.414, 7.599, 1.524], [4.111, 2.723, 0.771], [5.216, 7.211, 12.26], [10.775, 9.684, 1.49], [8.594, 3.281, 5.372], [6.397, 3.124, 3.91], [2.137, 10.317, 9.726], [4.636, 6.745, 4.057], [5.306, 10.492, 12.414], [1.826, 5.955, 7.232], [11.767, 7.648, 9.939], [4.092, 6.623, 9.933], [0.11, 1.874, 0.096], [0.799, 2.262, 5.352], [12.268, 1.067, 8.74], [6.824, 4.375, 10.37], [7.746, 9.048, 9.965], [9.046, 6.98, 3.797]], "Zr": [[1.806, 6.076, 2.445], [10.272, 0.594, 10.635], [9.841, 5.669, 5.858], [12.029, 10.378, 8.654], [9.645, 7.974, 8.583], [7.464, 5.826, 12.406], [2.461, 7.242, 12.185], [4.104, 8.471, 1.899], [1.809, 7.952, 9.118], [5.313, 9.126, 4.914], [4.696, 12.05, 5.892], [0.98, 0.011, 10.679], [1.863, 3.891, 0.214], [3.183, 5.128, 5.225], [6.785, 1.976, 6.446], [4.817, 1.328, 3.068], [1.084, 9.858, 2.311], [8.221, 1.275, 3.381], [6.8, 7.222, 2.722], [9.87, 9.885, 11.12], [2.208, 7.97, 4.82], [3.566, 2.358, 5.58], [7.813, 7.945, 5.922], [0.127, 9.139, 11.784], [8.416, 11.961, 0.808], [2.181, 0.763, 1.126], [7.871, 4.554, 7.902], [1.886, 0.047, 4.278], [4.5, 7.145, 7.223], [7.321, 8.948, 0.175], [10.193, 9.893, 6.151], [6.369, 9.783, 7.828], [1.862, 3.082, 3.116], [7.656, 11.282, 5.308], [8.6, 4.478, 2.946], [11.603, 11.911, 0.758], [6.953, 2.861, 0.816], [5.085, 0.537, 12.416], [3.171, 9.873, 7.253], [10.237, 2.702, 7.592], [11.266, 5.349, 8.678], [0.141, 5.138, 4.892], [4.521, 4.262, 8.155], [0.534, 10.182, 5.511], [6.392, 5.204, 5.381], [2.94, 2.29, 10.244], [11.68, 0.296, 6.449], [10.956, 11.758, 3.697], [1.823, 5.172, 9.889], [11.922, 5.778, 12.019], [10.896, 2.719, 4.209], [6.72, 6.797, 9.413], [9.181, 3.649, 10.637]]}}, "run_times": ["tight r²SCAN relaxation in our DFT code, 6 runs (100 atoms): 62 to 291 s each on 16 vCPUs (AMD EPYC, Intel Xeon).", "r²SCAN relaxations in our DFT code at a strain of each sign, 26 runs (100 atoms): 106 to 267 s each on 16 vCPUs (AMD EPYC, Intel Xeon)."]}